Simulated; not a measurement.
{"formula": "AgReO4", "space_group": "I4_1/a", "property": "effective masses", "method": {"name": "r²SCAN without spin–orbit coupling or phonons, as the bare bands' conductivity masses, averaged over each edge's carriers at 300 K", "program": "The DFT code and BoltzTraP2 26.3.1", "known_error": "We have no test on bands as narrow as its holes', whose masses depend strongly on the functional, and whose real carriers often hop as small polarons, while in our tests the electrons' masses of 12 semiconductors were 8% off HSE06's."}, "notes": ["A carrier's mass is the harmonic mean over directions.", "The distance to the next band is the least at one k-point, among the states within 0.1 eV of the edge.", "Spin–orbit coupling on its heavy atoms can change the masses markedly.", "Coordinates of k are in the reciprocal axes of the conventional cell.", "The remaining notes are on the crystal's structure and ground state.", "r²SCAN puts Cu's and Ag's filled d levels too high, so such a compound's gap is typically 0.8 to 1.5 eV too narrow, and can close."], "values": {"electron_mass_mₑ": 1.3, "electron_masses_by_direction_mₑ": {"in the ab plane": 1.1, "along c": 2.0}, "electron_density_of_states_mass_mₑ": 1.9, "effective_density_of_conduction_states_at_300_K_per_cm3": 6.7e+19, "conduction_bottom_at": "near k = (0, 0, 0.56)", "distance_to_the_next_conduction_band_eV": 0.16, "hole_mass_mₑ": 3.7, "hole_masses_by_direction_mₑ": {"in the ab plane": 2.5, "along c": 49}, "hole_density_of_states_mass_mₑ": 13, "effective_density_of_valence_states_at_300_K_per_cm3": 1.1e+21, "valence_top_at": "near k = (0.16, 0.35, 0)", "distance_to_the_next_valence_band_eV": 0.0}, "structure": {"origin_choice": 2, "cell": {"a": 5.366, "c": 11.583}, "sites": [["Ag", "4a", 0, 0.25, 0.125], ["Re", "4b", 0, 0.25, 0.625], ["O", "16f", 0.1361, 0.02, 0.7097]], "relaxed_in": "r²SCAN", "starting_structure": "a measured one from the Crystallography Open Database"}, "ground_state": {"method": "r²SCAN", "program": "dft", "energy_above_hull_meV_per_atom": 0, "magnetic_order": "none"}, "run_times": {"this_property": ["r²SCAN single point with band energies, 3 runs (12 atoms, 75 k-points): from 8 s (bands at 49 k-points) to 11 s (bands at 67 k-points) on 4 vCPUs (AMD EPYC), summing to 27 s.", "r²SCAN single point with band energies, 4 runs (12 atoms, 75 k-points): from 9 s (bands at 260 k-points) to 16 s (bands at 320 k-points) on 16 vCPUs (AMD EPYC), summing to 46 s.", "BoltzTraP2, band interpolation and Boltzmann transport (12 atoms, 9 bands, 631 irreducible k-points): 39 s on 4 vCPUs (AMD EPYC).", "Together these used 17 vCPU-minutes."]}}